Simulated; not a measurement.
{"title": "Ge (adatom) + Al (top layer) → Ge (top layer) + Al (adatom), on AlN(10-10), with its path", "sort": "an adatom's exchange into the top layer", "process": "epitaxy on AlN from the vapour, or its doping, pretreatment or contamination", "equation": "Ge (adatom) + Al (top layer) → Ge (top layer) + Al (adatom)", "surface": "AlN(10-10): the unreconstructed m-plane. It is clean. Before the step it holds one adatom, in the lowest place that was found outside the top layer. The displaced atom ends wherever the lowest path that was found leaves it, which needn't be its own lowest place.", "series": [{"series": "an adatom's exchange into the top layer, as the dopant changes (its sublattice: cation sites; crystal: AlN; face: (10-10); cover: none)", "what_changes": "the dopant", "here": "Ge"}, {"series": "an adatom's exchange into the top layer, as the crystal changes (dopant: Ge; its sublattice: cation sites; face: (10-10); cover: none)", "what_changes": "the crystal", "here": "AlN"}, {"series": "an adatom's exchange into the top layer, as the face changes (dopant: Ge; its sublattice: cation sites; crystal: AlN; cover: none)", "what_changes": "the face", "here": "(10-10)"}], "method": {"slab": "The slab has 6 atomic layers, and was built at the bulk's r²SCAN+rVV10 lattice constants. Its lowest two layers are held, as is the underside's ending of H. The top's reconstruction and cover were chosen, and weren't tested against others. For this record DFT relaxed all but the 48 held atoms of the slab's 113 (Al₄₈GeN₄₈H₁₆), in a periodic cell of 12.42 by 9.95 Å at 90° (1.23 nm²) that is 22.5 Å high.", "dft": "Plane-wave PAW DFT in our DFT code, with a cutoff of 510 eV (around which the plane waves fade out), a 2×2 mesh of k-points shifted from Γ by 0.5 and 0.5 of a step, Gaussian smearing of 0.02 eV and a dipole correction. Structures were converged on r²SCAN+rVV10's own forces, to 0.03 eV/Å unless a doubt says otherwise, by our optimiser, in which a learned potential only chooses the next point. Each energy is then a single point with a search for lower electronic states, magnetic ones included. The values in HSE06-D3(BJ), rev-vdW-DF2, RPBE and ωB97M-V are such single points on r²SCAN+rVV10's structures, and not those methods' own minima or saddles. RPBE has no dispersion term, so can put a state that dispersion binds, as it does a large adsorbed molecule, far too high.", "search": "Paths were searched with the potential PET-MAD (PET-MAD-S 1.6, learned from r²SCAN without spin), with D3(BJ) added. It relaxed 32 chains of images to 8 given ends, and found 32 paths, repeats included. 3 of the lowest paths were then tried in DFT. The record gives one that runs downhill from the gas if there is one, and otherwise the lowest, preferring those without side reactions. Each saddle has a negative curvature in DFT, and was followed down on both sides. A lower path, or another reaction altogether, may exist.", "zero_point_terms": "They are harmonic, from the vibrations of 7 atoms at and around the reacting bonds, with all the others held. Each is for r²SCAN+rVV10's own states, and needn't suit a method whose value is between others.", "warnings": "The optimiser's points go through the program's interface for dynamics, which can warn of a trajectory's energy whenever the search jumps to an unrelated structure. A real change of electronic state at a given structure shows against its single point, and is then listed as a doubt."}, "known_errors": ["This sort of step hasn't been checked against measurements. Where 17 of our saddles' energies from the gas were set against experiments, mostly for small molecules on silicon and metals, r²SCAN+rVV10 was off by 0.38 eV on average (70% of their mean size), and too low in 16. On the same structures the error was 0.30 eV (55%) in rev-vdW-DF2, 0.28 eV (51%) in RPBE.", "In 94 random steps of this kind, a second search with two to four times the tries found a path more than 0.1 eV lower, or one with no barrier, in 6, where barriers averaged 1.0 eV. Six slower ones hadn't ended, and neither search can find a mechanism that wasn't among its routes.", "On our structures, mostly of non-metals, VASP's single points repeated 133 of r²SCAN+rVV10's barriers to 0.008 eV on average (1% of their mean size), and 159 reaction energies to 0.012 eV (1%). A finer k-mesh moved such values by under 0.01 eV on average (under 1%), and by 0.17 eV at most.", "Energies are electronic ones, extrapolated to no smearing, with no zero-point, thermal or entropy terms and no spin–orbit coupling. They hold for this slab and coverage, and the slab's size wasn't varied for this case."], "reacting_bonds": {"site_and_mechanism": "the Ge adatom takes a top Al atom's place, and pushes it out onto the surface"}, "outcome": "One saddle was found on the path.", "values": [{"quantity": "barrier", "definition": "The energy of the saddle less that of the surface before the step.", "eV": {"r²SCAN+rVV10": 2.47, "HSE06-D3(BJ)": 2.51, "rev-vdW-DF2": 2.28, "RPBE": 2.27, "ωB97M-V": 2.64}, "agreement": "The slab's 4 methods with dispersion span 0.36 eV, or 15% of r²SCAN+rVV10's value.", "zero_point_term_to_add_eV": {"r²SCAN+rVV10": -0.04}}, {"quantity": "reverse barrier", "definition": "The energy of the saddle less that of the path's end.", "eV": {"r²SCAN+rVV10": 1.16, "HSE06-D3(BJ)": 1.28, "rev-vdW-DF2": 1.11, "RPBE": 1.05, "ωB97M-V": 1.57}, "agreement": "The slab's 4 methods with dispersion span 0.46 eV, or 40% of r²SCAN+rVV10's value.", "zero_point_term_to_add_eV": {"r²SCAN+rVV10": -0.01}}, {"quantity": "reaction energy", "definition": "The energy of the path's end less that of the surface before the step. It's negative where the step releases energy. The product is the minimum in which this path ends, and may not be the lowest.", "eV": {"r²SCAN+rVV10": 1.31, "HSE06-D3(BJ)": 1.22, "rev-vdW-DF2": 1.16, "RPBE": 1.22, "ωB97M-V": 1.07}, "agreement": "The slab's 4 methods with dispersion agree on the sign, and span 0.24 eV, or 18% of r²SCAN+rVV10's value. RPBE, without dispersion, has the same sign as r²SCAN+rVV10.", "zero_point_term_to_add_eV": {"r²SCAN+rVV10": -0.03}}], "rate_constants": {"about": "log₁₀ of rates in s⁻¹ over one saddle at one site, by harmonic transition-state theory. Each takes its method's energies, and r²SCAN+rVV10's quantum vibrations of the atoms that the zero-point terms cover, with those under 50 cm⁻¹ raised to that. The spread is that of the methods with dispersion. It isn't the whole error, since tunnelling, other paths, anharmonic motion and the other atoms' entropy are left out. None is given where a barrier is too low for the theory, or from a molecule that the method binds by under 3kT. They haven't been checked against measurements, and aren't rates of growth or etching.", "tables": [{"of": "From the surface before the step over the saddle.", "rates": [{"celsius": 1100, "log10_per_second": {"r²SCAN+rVV10": 3.9, "HSE06-D3(BJ)": 3.7, "rev-vdW-DF2": 4.6, "RPBE": 4.6, "ωB97M-V": 3.2}, "spread_in_decades": 1.4}, {"celsius": 1350, "log10_per_second": {"r²SCAN+rVV10": 5.3, "HSE06-D3(BJ)": 5.1, "rev-vdW-DF2": 5.8, "RPBE": 5.8, "ωB97M-V": 4.7}, "spread_in_decades": 1.1}, {"celsius": 1600, "log10_per_second": {"r²SCAN+rVV10": 6.3, "HSE06-D3(BJ)": 6.2, "rev-vdW-DF2": 6.8, "RPBE": 6.8, "ωB97M-V": 5.8}, "spread_in_decades": 1.0}]}, {"of": "Backwards from the path's end over the saddle.", "rates": [{"celsius": 1100, "log10_per_second": {"r²SCAN+rVV10": 8.2, "HSE06-D3(BJ)": 7.7, "rev-vdW-DF2": 8.3, "RPBE": 8.6, "ωB97M-V": 6.7}, "spread_in_decades": 1.6}, {"celsius": 1350, "log10_per_second": {"r²SCAN+rVV10": 8.8, "HSE06-D3(BJ)": 8.4, "rev-vdW-DF2": 9.0, "RPBE": 9.2, "ωB97M-V": 7.5}, "spread_in_decades": 1.5}, {"celsius": 1600, "log10_per_second": {"r²SCAN+rVV10": 9.3, "HSE06-D3(BJ)": 9.0, "rev-vdW-DF2": 9.4, "RPBE": 9.6, "ωB97M-V": 8.2}, "spread_in_decades": 1.2}]}]}, "notes": ["Where two minima follow each other on the path, the saddle between them wasn't located. They can differ in conformation or in bonding.", "HSE06-D3(BJ)'s values are less sure, since the program warned of the path's end (dispersion reference change)."], "states": {"about": "All of these are r²SCAN+rVV10's, unless a key names another method. An atom's number is its place in the cell, and a bonded neighbour is any atom within about 1.3 times the sum of the covalent radii, which at a saddle can be a mere contact. Energies count from the surface before the step, with any arriving gas far away. An imaginary wavenumber is from DFT's curvature along a direction that the optimiser's model gave, so its size is a lower limit. A slab's gap and edges are those of the whole thin slab at its k-points, surface states and underside included, so they aren't the material's own. Those points omit Γ, so they can overstate even the slab's gap, and serve only to compare states. The dipole is the whole cell's, and is positive where its positive end is on top.", "in_order": [{"state": "the surface before the step", "is": "a minimum", "energy_eV": 0.0, "bonded_neighbours_Å": {"Al2": "N6 1.84, N23 1.85, N22 1.89", "Ge113": "N6 2.19, N7 2.20, Al27 2.70"}, "bader_charges_e": {"Al2": 2.31, "Ge113": 0.09}, "gap_eV": {"r²SCAN+rVV10": 1.75, "HSE06-D3(BJ)": 2.19}, "band_edges_from_the_vacuum_eV": {"r²SCAN+rVV10": {"highest_filled": -4.45, "lowest_empty": -2.71}, "HSE06-D3(BJ)": {"highest_filled": -4.64, "lowest_empty": -2.44}}, "dipole_e_Å": 0.8}, {"state": "the path's start", "is": "a minimum", "energy_eV": 0.0}, {"state": "intermediate 1", "is": "a minimum", "energy_eV": 0.17, "other_bonds_since_the_reactants": "N7–Ge113 parted"}, {"state": "the saddle", "is": "a saddle", "energy_eV": 2.47, "imaginary_wavenumber_per_cm": 92, "bonded_neighbours_Å": {"Al2": "N14 2.00, N22 2.09, Ge113 2.60", "Ge113": "N6 1.80, N23 2.16, Al2 2.60"}, "bader_charges_e": {"Al2": 1.28, "Ge113": 0.73}, "gap_eV": {"r²SCAN+rVV10": 1.29, "HSE06-D3(BJ)": 1.73}, "dipole_e_Å": 0.87, "other_bonds_since_the_reactants": "Al2–N14 and N23–Ge113 formed, and Al2–N6, Al2–N23 and N7–Ge113 parted"}, {"state": "the path's end", "is": "a minimum", "energy_eV": 1.31, "bonded_neighbours_Å": {"Al2": "N14 1.92, Ge113 2.96", "Ge113": "N6 1.85, N22 2.07, N23 2.07, Al2 2.96"}, "bader_charges_e": {"Al2": 0.79, "Ge113": 1.05}, "gap_eV": {"r²SCAN+rVV10": 1.75, "HSE06-D3(BJ)": 2.24}, "dipole_e_Å": 0.67, "other_bonds_since_the_reactants": "Al2–N14, N22–Ge113 and N23–Ge113 formed, and Al2–N6, Al2–N22, Al2–N23 and N7–Ge113 parted"}]}, "structures": {"about": "Positions in Å of the reacting groups and the atoms that hold them, with the vacuum along +z. The slab is periodic in its plane, so two bonded atoms may be printed a cell apart. The minima and saddles are r²SCAN+rVV10's.", "the path's start": "Al2 4.78 2.49 13.69; N6 4.75 4.33 13.71; N7 7.66 4.33 13.71; N14 4.67 -0.63 13.71; N22 3.16 1.87 12.94; N23 6.21 1.81 12.74; Al27 6.21 4.96 12.76; Ge113 6.21 4.20 15.35", "the saddle": "Al2 3.58 0.94 14.75; N6 4.72 4.48 13.79; N7 7.76 4.39 13.70; N14 4.53 -0.52 13.77; N22 3.04 1.71 12.89; N23 6.24 1.93 12.90; Al27 6.23 5.00 12.90; Ge113 5.24 2.93 14.53", "the path's end": "Al2 4.66 -0.03 15.59; N6 4.66 4.33 13.70; N7 7.76 4.34 13.72; N14 4.66 -0.63 13.77; N22 3.11 1.86 12.87; N23 6.20 1.86 12.87; Al27 6.20 4.89 12.94; Ge113 4.66 2.52 14.08"}, "run_times": ["relaxations with the learned potential PET-MAD and D3(BJ), 5 runs (113 atoms): 46 to 83 s each on 8 vCPUs (Intel Xeon).", "r²SCAN+rVV10 relaxation in our DFT code, with the learned potential PET-MAD choosing the steps, 6 runs (113 atoms): 48 to 313 s each on 16 vCPUs (AMD EPYC, Intel Xeon).", "r²SCAN+rVV10 single point in our DFT code, with a search for lower electronic states, 10 runs (113 atoms): 120 to 835 s each on 16 vCPUs (AMD EPYC, Intel Xeon, Intel Xeon Platinum 8259CL).", "search for the step's paths with the learned potential PET-MAD and D3(BJ) (113 atoms): 3,225 s on 16 vCPUs (Intel Xeon).", "r²SCAN+rVV10 search for saddles and their ends in our DFT code, with the learned potential PET-MAD choosing the steps (113 atoms): 792 s on 16 vCPUs (AMD EPYC).", "rev-vdW-DF2 single point in our DFT code, with a search for lower electronic states (113 atoms): 50 s on 16 vCPUs (Intel Xeon).", "RPBE single point in our DFT code, with a search for lower electronic states (113 atoms): 104 s on 16 vCPUs (Intel Xeon 6975P-C).", "HSE06-D3(BJ) single point in our DFT code, with a search for lower electronic states (113 atoms): 1,013 s on 16 vCPUs (Intel Xeon).", "ωB97M-V single point in our DFT code, with a search for lower electronic states (113 atoms): 2,675 s on 16 vCPUs (Intel Xeon).", "rev-vdW-DF2 single points on 2 structures in our DFT code, with a search for lower electronic states (113 atoms): 114 s on 16 vCPUs (AMD EPYC).", "RPBE single points on 2 structures in our DFT code, with a search for lower electronic states (113 atoms): 355 s on 16 vCPUs (Intel Xeon).", "HSE06-D3(BJ) single points on 2 structures in our DFT code, with a search for lower electronic states (113 atoms): 684 s on 16 vCPUs (AMD EPYC).", "ωB97M-V single points on 2 structures in our DFT code, with a search for lower electronic states (113 atoms): 4,175 s on 16 vCPUs (Intel Xeon).", "r²SCAN+rVV10 force constants by finite differences in our DFT code, 3 runs (113 atoms): 307 to 748 s each on 16 vCPUs (AMD EPYC, Intel Xeon)."]}